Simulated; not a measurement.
{"material": "monolayer ZrNCl on Ti₂CCl₂", "family": "contacts to monolayer semiconductors", "design": {"channel": "ZrNCl", "contact": "Ti2CCl2", "face": null}, "system": "monolayer ZrNCl on Ti₂CCl₂", "channel": "ZrNCl", "contact": "Ti₂CCl₂", "contact_structure": "chlorine-ended MXene", "contact_face": "(0001)", "method": "One unstrained sheet on a slab of the contact, relaxed in r²SCAN+rVV10 by our DFT code, with 0.1 eV of Gaussian smearing, from a structure that the learned potential PET-MAD had chosen and relaxed. The free sheet's HSE06 band edges, with spin–orbit shifts from r²SCAN in VASP, are placed by the electrostatic potential at the sheet's innermost atoms. The values are the cells' weighted mean.", "check_against_measurements": {"summary": "Against published spectra of 18 monolayers on clean conductors (such as those of Bruix et al.), hole barriers were 0.20 eV off (root mean square, and 0.64 at worst), and the change from one channel to another 0.13 eV off, while three monolayer transistors' electron barriers (Xing et al. and Liu et al.) were 0.16 to 0.63 eV under the calculated ones. The change from one contact to another is much less sure: in those spectra it was 0.23 eV off, no better than predicting no change (0.20), and in devices, mostly of thicker flakes that were calculated as one sheet, it was 0.34 eV off against 0.42, a gain that rests on one laboratory's series, with only 5 of 14 large calculated changes measured at half their size or more. One more measured contact gave no result, as its relaxation didn't settle. A later comparison, with one spectrum each of MoSSe, WSSe, PtTe₂, phosphorene, arsenene and PbI₂ (such as that of Sakano et al.), was worse: their hole barriers were 0.38 eV off (0.73 for phosphorene), and a change of channel 0.41 eV, against 0.73 for predicting none. Beyond those, only the dichalcogenides of Mo and W, PtSe₂, InSe and GaSe were compared. The other properties, the metallic compounds and most of the other contacts weren't.", "properties": {"electron barrier": {"bar": "missed, with an error of 0.23 eV in a change of contact in spectra, against 0.20 for predicting no change, though it met the bar in devices and, over all the spectra, for a change of channel", "least_change_taken_as_resolved": "0.45 eV"}, "hole barrier": {"bar": "missed, with an error of 0.23 eV in a change of contact in spectra, against 0.20 for predicting no change, though it met the bar in devices and, over all the spectra, for a change of channel", "least_change_taken_as_resolved": "0.45 eV"}}, "failed": {"a barrier's change between two contacts, against spectra": "an error in a change of 0.23 eV, against a bar of 0.40 and 0.20 for predicting no change, though it beat that against devices"}}, "limits": "This is an ideal, clean and static contact to an undoped sheet, unlike a metal that is evaporated straight onto one. The free sheet's edges are moved rigidly, which leaves out the contact's screening of the gap and the mixing of their states. Barriers read from transistors can be far lower. Only pure Fe, Co and Ni have spin, and no charge density wave is looked for, though a contact's free top layer can relax into one. The sheet can shift one thin slab's work function by up to about 0.3 eV.", "definitions": "The electron barrier is the sheet's conduction edge less the Fermi level, and the hole barrier the Fermi level less its valence edge. The spacing is between the two facing planes of atoms. The work of separation parts the two without letting either relax.", "free_sheet": {"structure": "β", "lattice_A": [3.604, 3.604], "ionisation_energy_eV": 7.379, "electron_affinity_eV": 4.498}, "values": {"electron_barrier_eV": 0.258, "hole_barrier_eV": 2.623, "work_function_of_slab_underside_eV": 4.448, "vacuum_level_change_on_adding_sheet_eV": 0.334, "rigid_work_of_separation_J_per_m2": 0.244, "spacing_between_outer_planes_A": 3.288}, "cells": [{"contact_thickness": "2 layers", "contact_strains": [-0.0293, -0.0293], "area_A2": 33.74, "weight": 1, "values": {"electron_barrier_eV": 0.258, "hole_barrier_eV": 2.623, "work_function_of_slab_underside_eV": 4.448, "vacuum_level_change_on_adding_sheet_eV": 0.334, "rigid_work_of_separation_J_per_m2": 0.244, "spacing_between_outer_planes_A": 3.288}, "largest_force_eV_per_A": 0.025, "structure_from_learned_potential": {"cell_A": [[0.0, 6.242, 0.0], [-5.405, -3.121, 0.0], [0.0, 0.0, 38.094]], "symbols": ["Zr", "Zr", "N", "N", "Cl", "Cl", "Zr", "Zr", "N", "N", "Cl", "Cl", "Zr", "Zr", "N", "N", "Cl", "Cl", "Cl", "Cl", "Cl", "Cl", "Ti", "Ti", "Ti", "Ti", "C", "C", "C", "C", "Ti", "Ti", "Ti", "Ti", "Cl", "Cl", "Cl", "Cl", "Cl", "Cl", "Cl", "Cl", "Ti", "Ti", "Ti", "Ti", "C", "C", "C", "C", "Ti", "Ti", "Ti", "Ti", "Cl", "Cl", "Cl", "Cl"], "positions_A": [[-4.524, 4.048, 29.292], [-2.723, 5.088, 26.672], [-4.524, 4.047, 27.118], [-2.722, 5.087, 28.836], [-4.527, 6.128, 31.094], [-4.518, 6.127, 24.859], [-0.92, 4.048, 29.292], [0.88, 5.088, 26.672], [-0.92, 4.047, 27.118], [0.882, 5.087, 28.835], [-0.923, 6.128, 31.094], [-0.926, 6.128, 24.859], [-2.722, 7.169, 29.292], [-0.922, 8.208, 26.672], [-2.722, 7.168, 27.117], [-0.921, 8.208, 28.835], [-2.725, 9.248, 31.094], [-2.722, 9.251, 24.854], [-0.008, 3.122, 21.511], [-2.705, 1.557, 21.52], [0.003, 0.001, 21.512], [-2.705, -1.557, 21.521], [-0.903, 4.684, 19.83], [-3.603, 3.123, 19.832], [-0.903, 1.562, 19.83], [-3.604, 0.002, 19.832], [-1.802, 3.122, 18.692], [-4.504, 1.562, 18.693], [-1.801, 0.001, 18.692], [-4.504, -1.559, 18.692], [-0.0, 3.125, 17.557], [-2.703, 1.564, 17.558], [0.0, 0.004, 17.557], [-2.703, -1.556, 17.558], [-0.901, 4.681, 15.87], [-3.604, 3.121, 15.87], [-0.901, 1.56, 15.87], [-3.604, 0.0, 15.87], [0.0, 3.121, 12.654], [-2.703, 1.56, 12.654], [0.0, 0.0, 12.654], [-2.703, -1.56, 12.654], [-0.901, 4.681, 10.962], [-3.604, 3.121, 10.962], [-0.901, 1.56, 10.962], [-3.604, 0.0, 10.962], [-1.802, 3.121, 9.827], [-4.505, 1.56, 9.827], [-1.802, 0.0, 9.827], [-4.505, -1.56, 9.827], [0.0, 3.121, 8.692], [-2.703, 1.56, 8.692], [0.0, 0.0, 8.692], [-2.703, -1.56, 8.692], [-0.901, 4.681, 7.0], [-3.604, 3.121, 7.0], [-0.901, 1.56, 7.0], [-3.604, 0.0, 7.0]]}, "structure_after_dft": {"cell_A": [[0.0, 6.242, 0.0], [-5.405, -3.121, 0.0], [0.0, 0.0, 38.094]], "symbols": ["Zr", "Zr", "N", "N", "Cl", "Cl", "Zr", "Zr", "N", "N", "Cl", "Cl", "Zr", "Zr", "N", "N", "Cl", "Cl", "Cl", "Cl", "Cl", "Cl", "Ti", "Ti", "Ti", "Ti", "C", "C", "C", "C", "Ti", "Ti", "Ti", "Ti", "Cl", "Cl", "Cl", "Cl", "Cl", "Cl", "Cl", "Cl", "Ti", "Ti", "Ti", "Ti", "C", "C", "C", "C", "Ti", "Ti", "Ti", "Ti", "Cl", "Cl", "Cl", "Cl"], "positions_A": [[-4.525, 4.048, 29.18], [-2.723, 5.089, 26.562], [-4.526, 4.047, 27.01], [-2.723, 5.088, 28.727], [-4.525, 6.129, 30.984], [-4.516, 6.127, 24.755], [-0.921, 4.048, 29.18], [0.881, 5.088, 26.562], [-0.921, 4.047, 27.01], [0.88, 5.088, 28.727], [-0.921, 6.129, 30.984], [-0.93, 6.127, 24.754], [-2.723, 7.169, 29.181], [-0.922, 8.209, 26.562], [-2.723, 7.17, 27.012], [-0.921, 8.209, 28.727], [-2.723, 9.249, 30.984], [-2.724, 9.252, 24.748], [-0.006, 3.122, 21.459], [-2.702, 1.556, 21.469], [0.007, 0.001, 21.46], [-2.703, -1.558, 21.471], [-0.902, 4.682, 19.771], [-3.602, 3.121, 19.773], [-0.901, 1.56, 19.771], [-3.603, -0.0, 19.773], [-1.801, 3.121, 18.66], [-4.504, 1.561, 18.661], [-1.802, 0.0, 18.66], [-4.504, -1.56, 18.661], [0.0, 3.121, 17.551], [-2.703, 1.561, 17.551], [0.0, 0.0, 17.551], [-2.703, -1.56, 17.551], [-0.901, 4.681, 15.856], [-3.604, 3.121, 15.856], [-0.901, 1.56, 15.856], [-3.604, 0.0, 15.856], [0.0, 3.121, 12.753], [-2.703, 1.56, 12.753], [0.0, 0.0, 12.753], [-2.703, -1.56, 12.753], [-0.901, 4.681, 11.059], [-3.604, 3.121, 11.059], [-0.901, 1.56, 11.059], [-3.604, 0.0, 11.059], [-1.802, 3.121, 9.949], [-4.505, 1.56, 9.949], [-1.802, 0.0, 9.949], [-4.505, -1.56, 9.949], [0.0, 3.121, 8.839], [-2.703, 1.56, 8.839], [0.0, 0.0, 8.839], [-2.703, -1.56, 8.839], [-0.901, 4.681, 7.144], [-3.604, 3.121, 7.144], [-0.901, 1.56, 7.144], [-3.604, 0.0, 7.144]]}}], "notes_on_the_results": {"notes": ["in the slab's own method the sheet's conduction edge lies at +0.00 eV from the Fermi level, so with 0.1 eV of smearing electrons enter that band and hold the Fermi level there; the electron barrier uses HSE06's edge with its spin–orbit shift, which lies at +0.26 eV from that one"]}, "run_times": ["starting structure from the learned potential PET-MAD (58 atoms): 32 s on 16 vCPUs (AMD EPYC).", "r²SCAN+rVV10 relaxation in our DFT code (58 atoms): 213 s on 16 vCPUs (AMD EPYC).", "r²SCAN+rVV10 single point in our DFT code (58 atoms): 175 s on 16 vCPUs (AMD EPYC).", "r²SCAN+rVV10 single points on the whole and its two parts in our DFT code (58 atoms): 77 s on 16 vCPUs (AMD EPYC)."]}